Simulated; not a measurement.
{"formula": "Sr2PdIn2Sn4", "space_group": "I4/mmm", "property": "electric field gradients and quadrupole couplings", "method": {"name": "r²SCAN", "program": "dft", "known_error": "In our tests on 74 crystals, 83 quadrupole couplings of various elements lay typically 10% from the measured ones, and within 25% four times in five, though small ones can be far off."}, "notes": ["The gradients are for atoms at rest. Vzz is the tensor's principal value of largest size. A coupling is the size of eQVzz/h, for the isotope's tabulated quadrupole moment Q (Stone, IAEA, INDC(NDS)-0833, 2021).", "Spin–orbit coupling is left out, which can move the gradients at and beside In and Sn. In our tests it moved some heavy elements' by next to nothing, and Bi's in Bi₂Se₃ by over half."], "caution": "Some of these results are doubtful; see the notes after them.", "values": {"sites": {"Sr": {"Vzz_1e21_V_per_m2": -1.16, "asymmetry": 0.0, "isotope": "87Sr", "quadrupole_coupling_size_MHz": 8.56, "highest_NQR_line_MHz": 1.43}, "Pd": {"Vzz_1e21_V_per_m2": null}, "In": {"Vzz_1e21_V_per_m2": -5.62, "asymmetry": 0.0, "Vzz_axis": "along c (towards a neighbouring Pd)", "isotope": "115In", "quadrupole_coupling_size_MHz": 105, "highest_NQR_line_MHz": 17.5}, "Sn": {"Vzz_1e21_V_per_m2": -5.21, "asymmetry": 0.06}}}, "structure": {"cell": {"a": 7.106, "c": 9.722}, "sites": [["Sr", "4d", 0, 0.5, 0.25], ["Pd", "2a", 0, 0, 0], ["In", "4e", 0, 0, 0.28], ["Sn", "8h", 0.2726, 0.2726, 0]], "relaxed_in": "r²SCAN", "starting_structure": "a calculated one from the Alexandria database"}, "ground_state": {"method": "r²SCAN", "program": "dft", "energy_above_hull_meV_per_atom": 108, "magnetic_order": "none"}, "notes_on_the_results": {"notes": ["In 10²¹ V/m², Vzz comes out as −0.34 (asymmetry 0.00) at Pd. That isn't given as a value, since it changes much with the k-points.", "By Löwdin's projections, In's p orbital along the axis of Vzz holds 0.66 electrons, and the two across it 0.63 each on average. These counts move charge from anions to cations, so they compare only between sites with like neighbours, and to about 0.03 electron. In our tests an imbalance of under 0.2 electron followed the gradient poorly.", "At Sr and Sn, a coarser mesh of k-points may change the gradient by up to a quarter, or by 0.04 × 10²¹ V/m² where it is small."]}, "run_times": {"this_property": ["r²SCAN single point with electric field gradients (9 atoms, 1,536 k-points): 21 s on 16 vCPUs (AMD EPYC).", "r²SCAN single point with electric field gradients (9 atoms, 9×9×9 k-mesh): 27 s on 4 vCPUs (AMD EPYC).", "r²SCAN single point (9 atoms, 7×7×7 k-mesh): 23 s on 4 vCPUs (AMD EPYC).", "Together these used 8.9 vCPU-minutes."]}}